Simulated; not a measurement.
{"formula": "Pd4Au5Zn", "space_group": "P4/mmm", "property": "orbital make-up of the electronic states", "method": {"name": "r²SCAN, with Löwdin's projections of the states", "program": "our DFT code", "known_error": "In our tests on 61 crystals, our DFT code and VASP agreed within 0.05 eV on a centre and 1 point on a share nine times in ten, but another choice of orbitals often changes a share by 10 to 60% of itself, and typically moves a centre by 0.1 eV, or by 0.3 for an early metal's d and 0.7 for a metal's p."}, "notes": ["Our DFT code projects the states on free atoms' orbitals, made orthogonal by Löwdin's method, and our own script averages over energy, so counts and shares are approximate.", "A shell's centre is the mean energy of the middle 80% of its filled states, over all its element's atoms, and its marks are the means around their 10% and 90% points. Its count includes its share of the bonds, so a formally empty shell has one too.", "In our tests against measurement (in arXiv:1505.05245 and arXiv:2007.11150), r²SCAN put the d states of Zn and Cd 1.6 to 3.2 eV too high.", "Energies are from the Fermi level, and states are counted down to −12 eV, or −17 for Zn 3d. A shell may have gaps between its marks, so its centre is a mean and needn't be a level. Weight in a distant band can pull a mark far out, and the centre too.", "Densities of states are of both spins, and are converged to about 5%, except beside narrow peaks and in dips. Those at the Fermi level are averaged over about 0.1 eV, so beside a steep edge they take in its tail.", "The rest of the states lies in shells that aren't named, such as most elements' outer s, or in no orbital, as between the atoms. Most metals' empty p shells aren't projected on, so their neighbours' counts and shares take in part of that weight.", "These states are calculated without spin–orbit coupling, which would split Au 5d."], "values": {"filled_shells": {"Pd 4d": {"electrons_per_atom": 9.4, "centre_eV": -2.02, "lower_mark_eV": -4.8, "upper_mark_eV": -0.5}, "Au 5d": {"electrons_per_atom": 9.7, "centre_eV": -4.19, "lower_mark_eV": -5.8, "upper_mark_eV": -1.6}, "Zn 3d": {"electrons_per_atom": 10.0, "centre_eV": -7.89, "lower_mark_eV": -8.2, "upper_mark_eV": -6.6}}, "states_at_the_fermi_level_per_eV_per_atom": 0.43, "mean_states_per_eV_per_atom_in_ranges_from_the_fermi_level": {"−1.5 to 0 eV": 1.5, "−0.3 to 0 eV": 0.84, "0 to 0.3 eV": 0.33, "0 to 1.5 eV": 0.27}, "shares_at_the_fermi_level_percent": {"Pd 4d": 49, "Au 5d": 18, "the rest": 33}, "states_at_the_fermi_level_per_eV_per_atom_of_its_element": {"Pd 4d": 0.53, "Au 5d": 0.15, "Zn 3d": 0.006}}, "structure": {"cell": {"a": 2.958, "c": 18.328}, "sites": [["Pd", "2g", 0, 0, 0.1017], ["Pd", "2g", 0, 0, 0.305], ["Au", "1c", 0.5, 0.5, 0], ["Au", "2h", 0.5, 0.5, 0.2031], ["Au", "2h", 0.5, 0.5, 0.4073], ["Zn", "1b", 0, 0, 0.5]], "relaxed_in": "r²SCAN", "starting_structure": "a calculated one from the Alexandria database"}, "ground_state": {"method": "r²SCAN", "program": "our DFT code", "energy_above_hull_meV_per_atom": 80, "magnetic_order": "none"}, "notes_on_the_results": {"notes": ["Within 1.5 eV of the Fermi level the density of states, per eV and atom and averaged over about 0.1 eV, is highest (2.16) at −1.35 eV. It stays above half of that from −2.68 to −0.23 eV, which reaches beyond those 1.5 eV. Within 1.5 eV of the Fermi level it is lowest (0.24) at +0.95 eV."]}, "run_times": {"this_property": ["Our DFT code, r²SCAN single point with density of states (10 atoms, 432 k-points, 1,936-point k-mesh for the density of states): 36 s on 16 vCPUs (Intel Xeon)."]}}